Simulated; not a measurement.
{"formula": "Y2Pd3GaGe4", "space_group": "P-4m2", "property": "relaxed structure and formation energy", "method": {"name": "r²SCAN", "program": "dft", "known_error": "On alloys and other crystals with few anions or none in our tests, it missed measured formation enthalpies by 0.05 eV per atom and volumes by 1.5% on average. Its competing phases and elements may have used any of our builds. Put on one zero, their energies agreed within 0.13 meV per atom in nine of ten, but about one magnetic run in fifty ended in another state."}, "notes": ["A learned potential took the relaxation's first steps, and DFT finished it. No distortion of lower symmetry was looked for, except any that an order of spins or orbitals brings, so the crystal may be unstable against one.", "The hull is built from a list of measured and predicted phases of these elements, in the same method. Most of those were relaxed by a learned potential and then loosely by DFT, which in a few left the potential's cell as it was.", "In our tests the cohesive energies of 22 transition metals missed by 0.4 eV per atom on average, and a compound carries its elements' errors in proportion.", "The states at the Fermi level are averaged over about 0.1 eV.", "A label such as Pd1 counts that element's sites, in the structure's order.", "Our list of phases has no other structure of this formula, so none was compared."], "structure": {"cell": {"a": 4.046, "c": 11.169}, "sites": [["Y", "2g", 0, 0.5, 0.2459], ["Pd", "1a", 0, 0, 0], ["Pd", "2g", 0, 0.5, 0.6404], ["Ga", "1b", 0.5, 0.5, 0], ["Ge", "1c", 0.5, 0.5, 0.5], ["Ge", "1d", 0, 0, 0.5], ["Ge", "2g", 0, 0.5, 0.8573]], "relaxed_in": "r²SCAN", "before_relaxation": {"source": "a calculated one from the Alexandria database", "space_group": "P-4m2", "cell": {"a": 4.071, "c": 11.286}, "sites": [["Y", "2g", 0, 0.5, 0.2448], ["Pd", "1a", 0, 0, 0], ["Pd", "2g", 0, 0.5, 0.6413], ["Ga", "1b", 0.5, 0.5, 0], ["Ge", "1c", 0.5, 0.5, 0.5], ["Ge", "1d", 0, 0, 0.5], ["Ge", "2g", 0, 0.5, 0.8571]]}}, "values": {"formation_energy_eV_per_atom": -0.733, "energy_above_hull_meV_per_atom": 41, "cohesive_energy_eV_per_atom": 4.62, "band_gap_eV": 0.0, "states_at_fermi_level_per_eV_per_atom": 0.23, "unenhanced_sommerfeld_coefficient_mJ_per_K2_per_mol_of_atoms": 0.55, "density_g_per_cm3": 7.79, "volume_Å3_per_atom": 18.28, "magnetic_order": "none", "dimensions_of_bonding": 3, "is_polar": false, "nearest_neighbours_Å": {"Pd–Ge": 2.42, "Ga–Ge": 2.58, "Y–Ge": 3.08}, "neighbours": {"Y": "8 Ge (4 at 3.08 and 4 at 3.49 Å), 6 Pd (4 at 3.13 and 2 at 3.41 Å) and 2 Ga at 3.41 Å", "Pd1": "4 Ge at 2.58 Å, 4 Ga at 2.86 Å and 4 Y at 3.41 Å", "Pd2": "5 Ge (1 at 2.42 and 4 at 2.56 Å) and 4 Y at 3.13 Å", "Ga": "4 Ge at 2.58 Å, 4 Pd at 2.86 Å and 4 Y at 3.41 Å", "Ge1 and Ge2": "4 Pd at 2.56 Å, 4 Ge at 2.86 Å and 4 Y at 3.49 Å [distorted cuboctahedron]", "Ge3": "3 Pd (1 at 2.42 and 2 at 2.58 Å), 2 Ga at 2.58 Å and 4 Y at 3.08 Å"}, "lowest_mixture_of_other_formulas": [{"formula": "Y2PdGe6", "space_group": "Cmce", "share_of_atoms": 0.3, "formation_energy_eV_per_atom": -0.611, "structure_is_by_analogy": true}, {"formula": "Y5Pd4Ge6", "space_group": "Immm", "share_of_atoms": 0.25, "formation_energy_eV_per_atom": -1.002, "structure_is_by_analogy": true}, {"formula": "YPd2Ge2", "space_group": "I4/mmm", "share_of_atoms": 0.25, "formation_energy_eV_per_atom": -0.837, "structure_is_by_analogy": true}, {"formula": "PdGa", "space_group": "P2_13", "share_of_atoms": 0.2, "formation_energy_eV_per_atom": -0.656, "structure_is_from": "the Materials Project"}], "energy_above_that_mixture_meV_per_atom": 41}, "notes_on_the_results": {"notes": ["The formation energy is relative to hcp Y (ferromagnetic in r²SCAN, unlike the real metal; the moments lower that metal by about 40 meV per Y atom), fcc Pd (ferromagnetic in r²SCAN, unlike the real metal; the moments lower that metal by about 10 meV per Pd atom), α-Ga and diamond Ge.", "No lower state came from starting with parallel spins."]}, "run_times": {"relaxation_and_ground_state": ["The learned potential PET-MAD, first guess at the structure, which DFT may not use (10 atoms): 15 s on 4 vCPUs (AMD EPYC).", "r²SCAN single point, 5 runs (10 atoms): from 14 s (64 k-points, spin-polarised) to 24 s (486 k-points) on 4 vCPUs (AMD EPYC), summing to 99 s.", "r²SCAN relaxation (10 atoms, 196 k-points, 6 steps): 58 s on 4 vCPUs (AMD EPYC).", "r²SCAN single point with band energies (10 atoms, 256 k-points, bands at 126 k-points): 14 s on 16 vCPUs (AMD EPYC).", "Together these used 15 vCPU-minutes."]}}